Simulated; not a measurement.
{"formula": "CaAu2Ge2", "space_group": "I4/mmm", "property": "core-level shift in X-ray photoemission", "of": {"line": "Ca 2p", "reference": "calcium, in space group 225"}, "method": {"name": "r²SCAN without spin–orbit coupling, with a core electron lifted to the Fermi level on one atom in a supercell of 40 atoms, and the valence electrons relaxed (ΔSCF). Our own script subtracts the reference crystal's result", "program": "VASP 6.6.1", "known_error": "In our tests on 43 lines of metals it missed the measured shifts by 0.3 eV on average, and Pd's and Pt's in intermetallics were about 0.6 too high."}, "notes": ["A positive shift is a higher binding energy than the reference's. The initial-state part is from the level's depth in the ground state, and the screening part is positive where the hole is screened less well than in the reference. Satellites, vibrations and surfaces are left out.", "The level's depth is from the crystal's own cell, and the screening part from two runs of the supercell with the same settings, with the hole and without. There the hole's atom is a species of its own, and the others may have softer PAW files.", "The reference was calculated at its measured structure."], "values": {"binding_energy_from_the_fermi_level_eV": 346.18, "binding_energy_shift_eV": -0.02, "initial_state_part_eV": -0.49, "screening_part_eV": 0.47, "counted_from": "the Fermi level", "reference_counted_from": "the Fermi level"}, "structure": {"cell": {"a": 4.456, "c": 10.295}, "sites": [["Ca", "2a", 0, 0, 0], ["Au", "4d", 0, 0.5, 0.25], ["Ge", "4e", 0, 0, 0.3818]], "relaxed_in": "r²SCAN", "starting_structure": "a measured one from the Crystallography Open Database"}, "ground_state": {"method": "r²SCAN", "program": "our DFT code", "energy_above_hull_meV_per_atom": 40, "magnetic_order": "none"}, "run_times": {"this_property": ["VASP, r²SCAN ground state with its core levels, 2 runs: 11 s (1 atom, 17×17×17 k-mesh) and 39 s (5 atoms, 864 k-points) on 16 vCPUs.", "VASP, r²SCAN ΔSCF core-level binding energy from a ground state and a core-hole run, 2 runs: 15 min (27 atoms, 3×3×3 k-mesh) and 15 min (40 atoms, 32 k-points) on 16 vCPUs (AMD EPYC).", "Together these used 8.4 vCPU-hours.", "Its runs, timed or not, include those on its reference."]}}